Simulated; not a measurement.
{"material": "amorphous SiO₂/largely crystalline HfO₂ with an oxide layer of 50% Ac and 50% Hg", "family": "dipole layers between amorphous silica and largely crystalline hafnia", "design": {"dopant": "Hg", "codopant": "Ac", "share": 50}, "added_cations_1e14_per_cm2": {"Ac": 3.63, "Hg": 3.63}, "method": "Learned potentials made this structure. NEP89 quenched the two films, and PET-MAD relaxed them, and then, with every mass set to 25 u, melted the middle of the stack at 5000 K, held it at 3200 K for 4.5 ps, cooled it to 1400 K in 9 ps and then to 100 K, and relaxed it. r²SCAN at 500 eV (PAW, Γ point, dipole correction) then relaxed it for up to 12 steps, towards 0.12 eV/Å. Atoms tagged 0 stayed where the potentials put them, and those tagged 2 moved as one body. The undoped stacks' and crystalline oxides' values were calculated beforehand in the DFT code, with the same PAW files. A threshold shift is the vacuum step of a blank, which is the same stack with a layer of HfO₂, less this stack's.", "check_against_measurements": "This method missed its check: for six elements, differences between mean shifts were 0.32 V off, where 0.25 was allowed and predicting no change gives 0.44. That supports a large change's direction, and not its size. The other quantities are unchecked. No measured shift was compared for Ac. No measured shift was compared for Hg.", "limits": "There is no silicon channel, gate metal or fixed charge, and the layer was put at the interface by hand. The potentials have no explicit long-range electrostatics. PET-MAD's energies favour large dipoles more than r²SCAN's do, so it probably exaggerates differences between layers. The slab's free faces can set its gap. The melt's height is fixed by an assumed volume for each oxide, which the added thickness mostly repeats.", "note": "This is one small glass. Its step scatters from glass to glass by 0.6 to 1.2 V, depending on the layer, so only the mean of many is a prediction. A state's shares are as the DFT code divides it among the atoms, and another division would give other shares.", "zero_of_the_shifts": "The blank only adds HfO₂ to HfO₂, which should shift nothing, yet its vacuum step lies 0.26 ± 0.05 V from that of the stack with no layer, for an unknown cause. So the zero of these shifts is unsure by about that much, and those from the blank were mostly more negative than the measured ones.", "r2SCAN": {"vacuum_step_hafnia_less_silica_eV": -1.086, "slab_gap_eV": 1.637, "highest_filled_state_shares": {"O": 0.95, "Si": 0.0, "Hf": 0.04, "Hg": 0.01, "Ac": 0.0}, "lowest_empty_state_shares": {"O": 0.45, "Si": 0.01, "Hf": 0.03, "Hg": 0.51, "Ac": 0.0}, "threshold_shift_V": -0.59, "largest_force_left_eV_per_angstrom": 0.855, "dopants": {"Ac": {"effective_coordination_number": 5.49, "oxygen_bond_angstrom": 2.506, "share_of_its_oxygens_on_Si": 0.3, "share_of_its_oxygens_on_Hf": 0.7}, "Hg": {"effective_coordination_number": 3.21, "oxygen_bond_angstrom": 2.192, "share_of_its_oxygens_on_Si": 0.14, "share_of_its_oxygens_on_Hf": 0.93}}, "Si_O_Si_bridges": 43, "oxygens_on_one_Si": 10, "O_O_bonds": 0}, "structure_from_the_learned_potentials": {"cell_angstrom": [10.5, 10.5, 30.0], "elements": "O O O O Si O O Si Si Si O O Si O O O O Si Si O O O O O Si Si O Si O O O O O Si Si Si O Si Si Si Si O O O O O O Si O O O O O O O O O O Si Si Si O O Si O O Si O O O Si O O O Hf O O Hf O O O Hf O O Hf O Hf Hf O O O O Hf Hf Hf O O O Hf Hf O O O O O O O Hf Hf Hf Hf O O Hf Hf O O O O Hf O O Hf Hf O Hf O Hf O O O Hf O O O O O O Hf O O O O O O Hg Ac O O Hg Ac Hg O O Ac Ac O Hg O O O O", "tags": "010010111110011101101110100110101000000001110010011010100001000001101110212112121222212221121112211222222211111112221111121121121212121222221211111111111111111111", "positions_angstrom": [[6.782, 2.084, 7.656], [10.023, 8.844, 19.419], [2.41, 1.189, 8.453], [6.141, 0.869, 5.416], [4.019, 7.116, 15.88], [6.708, 7.78, 6.684], [7.264, 7.73, 19.012], [0.122, 1.084, 11.652], [10.242, 5.532, 9.931], [6.828, 8.545, 12.134], [2.615, 3.318, 12.269], [4.824, 8.987, 5.537], [7.979, 6.825, 7.102], [4.984, 2.093, 12.097], [4.823, 6.08, 10.01], [10.367, 7.185, 10.271], [10.348, 5.186, 8.338], [2.558, 0.365, 9.836], [8.708, 7.272, 10.011], [9.706, 1.882, 8.058], [1.578, 0.995, 10.928], [4.218, 5.54, 15.641], [8.611, 5.629, 10.263], [5.014, 4.557, 7.853], [5.302, 0.723, 11.272], [10.426, 5.354, 6.722], [1.465, 5.712, 6.27], [1.082, 3.873, 12.275], [2.119, 9.327, 9.512], [2.702, 5.34, 8.548], [0.668, 4.636, 10.888], [10.083, 3.88, 6.166], [0.08, 2.567, 12.344], [9.359, 0.531, 8.893], [7.016, 2.098, 6.043], [4.957, 0.007, 6.144], [5.346, 5.989, 5.594], [6.513, 0.741, 8.513], [1.21, 9.049, 8.176], [5.143, 7.518, 6.204], [9.977, 2.309, 6.512], [7.837, 8.307, 10.845], [0.057, 10.416, 12.734], [1.011, 4.781, 13.607], [9.336, 6.486, 6.227], [7.905, 10.429, 8.531], [3.943, 0.142, 10.599], [2.366, 6.455, 7.421], [0.948, 1.643, 6.177], [6.106, 10.018, 11.967], [6.165, 1.209, 9.993], [7.331, 5.355, 7.292], [2.511, 7.42, 16.355], [8.602, 1.874, 5.703], [3.992, 3.573, 10.092], [1.222, 7.476, 7.966], [6.362, 3.542, 5.643], [3.753, 7.246, 7.067], [2.174, 0.802, 6.857], [4.628, 6.292, 11.632], [5.979, 4.816, 6.573], [10.334, 9.829, 8.452], [5.356, 10.391, 7.742], [4.13, 4.898, 9.169], [1.809, 9.721, 6.829], [7.658, 8.524, 13.461], [4.137, 3.434, 11.718], [3.577, 0.885, 6.036], [9.512, 0.907, 10.464], [4.845, 4.781, 12.274], [4.396, 9.803, 14.895], [8.545, 7.534, 8.422], [7.622, 5.604, 22.757], [2.4, 6.704, 21.087], [2.37, 6.723, 23.054], [7.794, 1.855, 18.474], [0.394, 7.701, 13.912], [9.372, 1.472, 23.055], [4.37, 8.133, 14.644], [7.62, 8.13, 22.565], [5.878, 6.719, 20.984], [4.12, 4.14, 24.154], [4.112, 2.883, 22.571], [5.871, 8.096, 24.517], [2.37, 1.475, 23.055], [9.069, 7.335, 15.933], [5.872, 6.722, 23.049], [4.12, 9.389, 24.152], [2.373, 5.289, 24.584], [7.897, 9.636, 17.371], [5.1, 7.557, 17.075], [0.617, 8.13, 22.568], [9.012, 7.819, 17.859], [10.14, 6.017, 14.768], [4.167, 1.031, 19.561], [5.874, 5.288, 24.578], [0.618, 2.881, 22.573], [4.226, 2.792, 18.689], [6.021, 9.02, 18.065], [5.872, 1.472, 23.054], [9.371, 2.845, 24.526], [2.368, 8.097, 24.523], [5.87, 0.036, 24.58], [2.372, 0.038, 24.582], [4.12, 0.358, 22.762], [7.62, 2.88, 22.57], [8.33, 5.717, 18.191], [7.636, 5.966, 20.197], [7.59, 2.611, 20.316], [0.611, 3.102, 20.508], [4.059, 7.488, 20.314], [5.47, 0.505, 18.032], [0.134, 4.792, 16.302], [0.62, 9.385, 24.153], [7.621, 9.385, 24.151], [9.372, 0.035, 24.582], [2.343, 1.925, 20.802], [6.149, 2.916, 16.15], [0.245, 9.488, 16.832], [2.079, 9.071, 17.406], [9.474, 1.661, 20.848], [7.621, 0.355, 22.764], [0.692, 7.278, 20.146], [6.828, 1.219, 16.647], [9.37, 8.094, 24.52], [10.172, 4.769, 18.241], [2.34, 8.281, 19.232], [7.622, 4.138, 24.15], [5.807, 1.563, 20.841], [9.37, 5.288, 24.58], [0.983, 4.959, 19.869], [0.621, 4.137, 24.157], [0.24, 6.74, 18.24], [5.87, 2.848, 24.522], [0.356, 2.786, 18.518], [0.621, 0.354, 22.762], [0.623, 5.602, 22.764], [2.37, 2.847, 24.527], [9.373, 6.721, 23.051], [4.112, 8.132, 22.568], [9.372, 6.671, 20.928], [4.12, 5.606, 22.763], [3.378, 10.014, 16.168], [9.061, 4.105, 20.12], [3.16, 6.813, 11.935], [8.658, 3.164, 14.776], [5.513, 4.666, 17.551], [4.115, 5.816, 19.208], [4.801, 9.274, 19.67], [2.455, 3.944, 15.248], [9.301, 9.504, 14.663], [2.697, 1.919, 16.813], [8.689, 4.987, 13.975], [2.444, 0.416, 18.439], [9.922, 0.566, 18.536], [2.135, 8.712, 12.663], [5.853, 10.337, 15.418], [3.96, 4.138, 20.621], [5.741, 7.357, 12.077], [3.682, 10.321, 13.566], [8.663, 1.323, 15.661], [6.522, 4.269, 19.903]]}, "structure_after_r2SCAN": {"cell_angstrom": [10.5, 10.5, 30.0], "elements": "O O O O Si O O Si Si Si O O Si O O O O Si Si O O O O O Si Si O Si O O O O O Si Si Si O Si Si Si Si O O O O O O Si O O O O O O O O O O Si Si Si O O Si O O Si O O O Si O O O Hf O O Hf O O O Hf O O Hf O Hf Hf O O O O Hf Hf Hf O O O Hf Hf O O O O O O O Hf Hf Hf Hf O O Hf Hf O O O O Hf O O Hf Hf O Hf O Hf O O O Hf O O O O O O Hf O O O O O O Hg Ac O O Hg Ac Hg O O Ac Ac O Hg O O O O", "tags": "010010111110011101101110100110101000000001110010011010100001000001101110212112121222212221121112211222222211111112221111121121121212121222221211111111111111111111", "positions_angstrom": [[6.782, 2.084, 7.656], [9.69, 8.784, 19.342], [2.41, 1.189, 8.453], [6.141, 0.869, 5.416], [3.708, 7.124, 15.987], [6.708, 7.78, 6.684], [6.992, 7.665, 19.07], [0.045, 1.08, 11.66], [10.169, 5.492, 9.924], [6.623, 8.522, 12.108], [2.514, 3.378, 12.327], [4.824, 8.987, 5.537], [7.979, 6.825, 7.102], [4.87, 2.102, 12.093], [4.804, 6.085, 10.006], [10.274, 7.156, 10.317], [10.348, 5.186, 8.338], [2.531, 0.381, 9.848], [8.603, 7.229, 10.012], [9.706, 1.882, 8.058], [1.501, 0.932, 10.936], [3.813, 5.494, 15.773], [8.535, 5.584, 10.218], [5.014, 4.557, 7.853], [5.265, 0.77, 11.236], [10.426, 5.354, 6.722], [1.465, 5.712, 6.27], [0.967, 3.877, 12.317], [2.116, 9.322, 9.51], [2.702, 5.34, 8.548], [0.582, 4.607, 10.891], [10.083, 3.88, 6.166], [0.007, 2.543, 12.362], [9.359, 0.531, 8.893], [7.016, 2.098, 6.043], [4.957, 0.007, 6.144], [5.346, 5.989, 5.594], [6.513, 0.741, 8.513], [1.21, 9.049, 8.176], [5.143, 7.518, 6.204], [9.977, 2.309, 6.512], [7.695, 8.206, 10.868], [-0.157, 10.401, 12.716], [0.685, 4.802, 13.591], [9.336, 6.486, 6.227], [7.905, 10.429, 8.531], [3.939, 0.2, 10.53], [2.366, 6.455, 7.421], [0.948, 1.643, 6.177], [6.067, 10.067, 11.947], [6.17, 1.248, 9.988], [7.331, 5.355, 7.292], [2.169, 7.399, 16.362], [8.602, 1.874, 5.703], [3.922, 3.595, 10.118], [1.222, 7.476, 7.966], [6.362, 3.542, 5.643], [3.753, 7.246, 7.067], [2.174, 0.802, 6.857], [4.46, 6.275, 11.606], [5.979, 4.816, 6.573], [10.334, 9.829, 8.452], [5.356, 10.391, 7.742], [4.13, 4.898, 9.169], [1.809, 9.721, 6.829], [7.358, 8.351, 13.49], [4.031, 3.466, 11.751], [3.577, 0.885, 6.036], [9.454, 0.92, 10.456], [4.767, 4.805, 12.298], [3.938, 9.682, 14.686], [8.545, 7.534, 8.422], [7.204, 5.51, 22.705], [1.971, 6.603, 21.028], [1.952, 6.629, 23.002], [7.244, 1.892, 18.369], [-0.054, 7.595, 13.776], [8.954, 1.377, 23.003], [4.114, 8.028, 14.73], [7.202, 8.036, 22.513], [5.457, 6.637, 20.923], [3.702, 4.045, 24.102], [3.694, 2.788, 22.518], [5.452, 8.001, 24.464], [1.952, 1.38, 23.003], [8.712, 7.172, 15.879], [5.454, 6.627, 22.996], [3.701, 9.294, 24.1], [1.955, 5.195, 24.531], [7.432, 9.566, 17.313], [4.73, 7.499, 17.227], [0.199, 8.035, 22.515], [8.666, 7.72, 17.776], [9.746, 5.954, 14.632], [3.687, 0.822, 19.623], [5.455, 5.193, 24.525], [0.2, 2.786, 22.52], [3.719, 2.64, 18.535], [5.683, 8.915, 18.241], [5.453, 1.378, 23.001], [8.953, 2.75, 24.473], [1.95, 8.002, 24.471], [5.452, -0.058, 24.528], [1.953, -0.056, 24.529], [3.702, 0.263, 22.709], [7.202, 2.785, 22.517], [7.872, 5.586, 18.133], [7.23, 5.9, 20.214], [7.156, 2.529, 20.289], [0.255, 2.925, 20.471], [3.625, 7.318, 20.25], [5.021, 0.333, 17.985], [-0.098, 4.667, 16.27], [0.202, 9.291, 24.1], [7.203, 9.29, 24.098], [8.953, -0.06, 24.53], [1.984, 1.757, 20.752], [5.502, 2.703, 16.085], [-0.218, 9.287, 16.823], [1.638, 9.058, 17.422], [9.045, 1.571, 20.755], [7.203, 0.261, 22.711], [0.278, 7.232, 20.14], [6.339, 1.045, 16.54], [8.952, 7.999, 24.468], [9.726, 4.638, 18.31], [1.964, 8.094, 19.129], [7.204, 4.044, 24.098], [5.37, 1.482, 20.758], [8.951, 5.193, 24.527], [0.573, 4.789, 19.854], [0.203, 4.042, 24.104], [-0.197, 6.59, 18.242], [5.451, 2.753, 24.469], [-0.071, 2.699, 18.443], [0.203, 0.259, 22.71], [0.204, 5.508, 22.711], [1.951, 2.752, 24.475], [8.954, 6.627, 22.998], [3.694, 8.038, 22.515], [8.987, 6.582, 20.88], [3.701, 5.512, 22.71], [2.792, 10.045, 15.897], [8.642, 4.02, 20.052], [2.952, 6.646, 11.829], [8.171, 3.092, 14.655], [5.327, 4.516, 17.599], [3.712, 5.61, 19.156], [4.376, 9.207, 19.773], [1.864, 4.866, 15.926], [9.004, 9.463, 14.596], [3.194, 1.691, 16.666], [8.266, 4.912, 13.9], [2.091, 0.223, 18.426], [9.362, 0.531, 18.403], [1.625, 8.51, 12.241], [5.311, 10.373, 15.221], [3.57, 4.007, 20.603], [5.415, 7.476, 12.021], [3.291, 10.009, 13.293], [8.196, 1.278, 15.584], [6.087, 4.19, 19.936]]}, "run_times": ["melt and quench of 2 cells with the learned potential PET-MAD, 64 runs (162 atoms): 2,187 to 12,971 s each on 4 vCPUs (AMD EPYC, Intel Xeon).", "r²SCAN relaxation, 117 runs (162 atoms): 395 to 4,771 s each on 16 vCPUs (AMD EPYC, Intel Xeon).", "HSE06 single point (162 atoms): 1,364 s on 16 vCPUs (AMD EPYC)."]}